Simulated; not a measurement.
{"formula": "MgInCl3", "space_group": "Pnma", "property": "orbital make-up of the electronic states", "method": {"name": "r²SCAN+rVV10, with Löwdin's projections of the states", "program": "our DFT code", "known_error": "In our tests on 61 crystals, our DFT code and VASP agreed within 0.05 eV on a centre and 1 point on a share nine times in ten, but another choice of orbitals often changes a share by 10 to 60% of itself, and typically moves a centre by 0.1 eV, or by 0.3 for an early metal's d and 0.7 for a metal's p."}, "notes": ["Our DFT code projects the states on free atoms' orbitals, made orthogonal by Löwdin's method, and our own script averages over energy, so counts and shares are approximate.", "A shell's centre is the mean energy of the middle 80% of its filled states, over all its element's atoms, and its marks are the means around their 10% and 90% points. Its count includes its share of the bonds, so a formally empty shell has one too.", "Energies are from the valence-band top, and states are counted down to −17 eV. A shell may have gaps between its marks, so its centre is a mean and needn't be a level. Weight in a distant band can pull a mark far out, and the centre too.", "The shares of the highest filled and the lowest empty state are means over any states that are degenerate with them. Those within 0.3 eV can differ, since a flatter band nearby can outweigh that state.", "The rest of the states lies in shells that aren't named, such as most elements' outer s, or in no orbital, as between the atoms. Most metals' empty p shells aren't projected on, so their neighbours' counts and shares take in part of that weight.", "These states are calculated without spin–orbit coupling, which would split In 5p.", "The remaining notes are on the crystal's structure and ground state.", "The gap of a halide in r²SCAN+rVV10 is typically 25 to 35% too narrow, by our tests."], "structure": {"cell": {"a": 8.948, "b": 3.699, "c": 14.638}, "sites": [["Mg", "4c", 0.1602, 0.25, 0.0547], ["In", "4c", 0.4628, 0.25, 0.8242], ["Cl", "4c", 0.0233, 0.25, 0.9018], ["Cl", "4c", 0.177, 0.25, 0.5005], ["Cl", "4c", 0.2714, 0.25, 0.2065]], "relaxed_in": "r²SCAN+rVV10", "starting_structure": "a calculated one from the Alexandria database"}, "values": {"filled_shells": {"In 5s": {"electrons_per_atom": 1.9, "centre_eV": -2.09, "lower_mark_eV": -5.0, "upper_mark_eV": -0.3}, "In 5p": {"electrons_per_atom": 0.8, "centre_eV": null, "lower_mark_eV": null, "upper_mark_eV": -1.7}, "Cl 3p": {"electrons_per_atom": 5.6, "centre_eV": -3.13, "lower_mark_eV": -4.7, "upper_mark_eV": -1.9}}, "shares_within_0.3_eV_of_the_valence_band_top_percent": {"In 5s": 54, "Cl 3p": 42, "In 5p": 3, "the rest": 2}, "shares_within_0.3_eV_of_the_conduction_band_bottom_percent": {"In 5p": 80, "Cl 3p": 8, "In 5s": 2, "the rest": 10}, "shares_of_the_highest_filled_state_percent": {"Cl 3p": 50, "In 5s": 46, "In 5p": 2, "the rest": 2}, "shares_of_the_lowest_empty_state_percent": {"In 5p": 82, "Cl 3p": 7, "the rest": 11}}, "ground_state": {"method": "r²SCAN+rVV10", "program": "our DFT code", "energy_above_hull_meV_per_atom": 0, "magnetic_order": "none"}, "notes_on_the_results": {"notes": ["Part of In 5p lies far down, among the s bands, which pull its lower mark down to −15.2 eV, and can pull its centre too, which comes out at −5.59 eV, so neither is given as a value."]}, "run_times": {"this_property": ["Our DFT code, r²SCAN+rVV10 single point with density of states (20 atoms, 63 k-points, 420-point k-mesh for the density of states): 25 s on 16 vCPUs (AMD EPYC)."]}}